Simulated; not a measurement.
{"formula": "Sr2Pt2Sn", "space_group": "C2/c", "property": "plasma frequency and Fermi velocity", "method": {"name": "r²SCAN", "program": "The DFT code and BoltzTraP2 26.3.1", "known_error": "In our tests on 28 metals, its plasma frequencies missed the measured ones by 13% in the median and were mostly too high, most of all in the magnets Fe and FeSn, at 1.7 and 2.6 times the measured."}, "notes": ["BoltzTraP2 interpolated the bands from 617 irreducible k-points. The sums over the Fermi surface are at 300 K, without spin–orbit coupling. The plasma frequency is Drude's, unscreened. All electrons are taken to have one mean free path λ, which isn't calculated. Correlations that make electrons heavier are left out."], "structure": {"cell": {"a": 10.184, "b": 5.981, "c": 8.441, "beta": 102.8}, "sites": [["Sr", "8f", 0.1491, 0.1386, 0.1481], ["Pt", "8f", 0.1344, 0.3652, 0.4985], ["Sn", "4e", 0, 0.6283, 0.25]], "relaxed_in": "r²SCAN", "starting_structure": "a calculated one, made by putting other elements into a structure from the Materials Project or the Crystallography Open Database and relaxing it with the learned potential PET-OMat"}, "values": {"plasma_frequency_eV": 2.86, "rms_fermi_velocity_1e5_m_per_s": 3.9, "resistivity_times_mean_free_path_1e-16_ohm_m2": 25.1, "lowest_plasma_frequency_eV": 2.25, "highest_plasma_frequency_eV": 3.79, "resistivity_times_mean_free_path_along_best_axis_1e-16_ohm_m2": 15.7, "resistivity_times_mean_free_path_along_worst_axis_1e-16_ohm_m2": 36.0}, "ground_state": {"method": "r²SCAN", "program": "dft", "energy_above_hull_meV_per_atom": 0, "magnetic_order": "none"}, "notes_on_the_results": {"notes": ["The plasma frequency is 3.79 eV at 12° from c, 2.27 at 12° from the normal to the bc plane and 2.25 along b, with a root mean square of 2.86. On their own k-mesh, these sums have 0.52 states per eV and atom at the Fermi level.", "The resistivity times λ is 15.7 × 10⁻¹⁶ Ω m² at 15° from c, 35.3 at 15° from the normal to the bc plane and 36.0 along b, with a harmonic mean of 25.1."]}, "run_times": {"this_property": ["r²SCAN single point with band energies, 5 runs (10 atoms, 192 k-points): from 11 s (bands at 88 k-points) to 51 s (bands at 617 k-points) on 16 vCPUs (AMD EPYC), summing to 2.3 min.", "BoltzTraP2, band interpolation and Boltzmann transport, 3 runs (10 atoms, 4 bands): from 3 s (88 irreducible k-points) to 4 s (617 irreducible k-points) on 4 vCPUs (AMD EPYC), summing to 10 s.", "Together these used 37 vCPU-minutes."]}}